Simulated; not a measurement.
{"formula": "CaCrIrO6", "space_group": "P-31c", "property": "Bader charges", "method": {"name": "r²SCAN, with Bader's analysis of the density", "program": "our DFT code", "known_error": "In our tests on over 100 crystals, our DFT code's and VASP's mean charges of an element differed by 0.01 e in the median, and by about 0.3 e at most, in perchlorates, where our DFT code's match a calculation with all the electrons."}, "notes": ["A Bader charge is not an oxidation state: in a salt it's usually smaller, and in an alloy it also counts how the atoms share the space.", "Our own script averages the atoms' charges, and gives any maximum of the density on a bond between two like atoms of a non-metal or metalloid to those atoms.", "The values leave out spin–orbit coupling.", "The remaining notes are on the crystal's structure and ground state.", "The magnetic orders were compared without spin–orbit coupling, which is strong on Ir, and can change which is lowest.", "r²SCAN can choose the wrong magnetic order, or give one to a crystal that really has none."], "caution": "The crystal's structure or ground state is in some doubt; see the notes after the results.", "structure": {"cell": {"a": 5.068, "c": 9.948}, "sites": [["Ca", "2b", 0, 0, 0], ["Cr", "2c", "1/3", "2/3", 0.25], ["Ir", "2d", "2/3", "1/3", 0.25], ["O", "12i", -0.0054, 0.3683, 0.6457]], "relaxed_in": "r²SCAN", "starting_structure": "a calculated one from the Alexandria database"}, "values": {"mean_charges_e": {"Ca": 1.67, "Cr": 2.08, "Ir": 2.22, "O": -1.0}, "mean_basin_volumes_Å3": {"Ca": 12.3, "Cr": 6.6, "Ir": 10.9, "O": 13.5}}, "ground_state": {"method": "r²SCAN", "program": "our DFT code", "energy_above_hull_meV_per_atom": 183, "magnetic_order": "antiferromagnetic"}, "notes_on_the_results": {"notes": ["The remaining notes are on the crystal's structure and ground state.", "In its magnetic order, a distortion strains the crystal by up to 1.1% and shifts atoms by up to 0.04 Å, which is averaged out in the structure that is given.", "The ground state's band edges weren't searched for again with spin–orbit coupling, so its gap with that may be too wide.", "Without a U, the gap in r²SCAN of a compound with moments on an open d shell can be several times too narrow."]}, "run_times": {"this_property": ["Our DFT code, r²SCAN single point with Bader charges (36 atoms, 90 k-points, spin-polarised): 42 s on 16 vCPUs (AMD EPYC)."]}}